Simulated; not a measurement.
{"formula": "W3Al", "space_group": "Pm-3n", "property": "surface energy and work function", "of": {"face": "(1 1 0)", "terminations": ["Al, with W at 0.88 Å beneath it as cut", "W, with W at 0.88 Å and W at 1.76 Å beneath it as cut"]}, "method": {"name": "r²SCAN on a slab", "program": "dft", "known_error": "In our r²SCAN tests, work functions were 0.2 eV too low on average and up to 0.7 (37 faces of 16 crystals), and five elements' mean surface energies within 21% of measurement; compounds' are untested."}, "notes": ["The surface stress is rough: in our test on one face of a metal, it went from 0.8 to 1.9 N/m with the mesh and the thickness.", "The slab's two sides differ, so its energy and stress are their means, and any pair of numbers is in the order of the terminations.", "The slab is bare and stoichiometric. A learned potential (PET-OMat) chose its cut and starting positions, from which r²SCAN relaxed it, with its middle held. A reconstruction may have been missed, and no other thickness was tried.", "The values leave out spin–orbit coupling."], "values": {"mean_surface_energy_J_per_m2": 3.22, "work_function_eV": [4.28, 3.94], "mean_tensile_surface_stress_averaged_over_directions_N_per_m": 3.8, "outer_atoms_move_out_from_slab_middle_A": [{"Al": -0.13}, {"W": -0.14}]}, "structure": {"cell": {"a": 4.972}, "sites": [["W", "6c", 0.25, 0, 0.5], ["Al", "2a", 0, 0, 0]], "relaxed_in": "r²SCAN", "starting_structure": "a calculated one from the Alexandria database", "slab": {"atoms": 24, "thickness_A": 10.5, "surface_cell": {"a": 4.97, "b": 7.03, "gamma": 90.0}}}, "ground_state": {"method": "r²SCAN", "program": "dft", "energy_above_hull_meV_per_atom": 0, "magnetic_order": "none"}, "notes_on_the_results": {"notes": ["The cut breaks 34.3 W–Al (2.78 Å) and 28.6 W–W (2.49 to 3.04 Å) bonds per nm², for the two new faces together.", "Another cut of this face gives 3.15 J/m²."]}, "run_times": {"this_property": ["The learned potential PET-OMat, first guess at the structure, which DFT may not use (8 atoms): 9 s on 4 vCPUs (AMD EPYC).", "The learned potential PET-OMat, screening and relaxations of candidate slabs, 3 runs (at most 112 atoms): from 46 s (1 face) to 2.9 min (8 faces) on 16 vCPUs (AMD EPYC), summing to 4.7 min.", "r²SCAN relaxation in a fixed cell, 5 runs (cell with vacuum): from 44 s (48 atoms, 36 k-points, 7 steps) to 1.9 min (48 atoms, 30 k-points, 6 steps) on 16 vCPUs, summing to 6.7 min.", "r²SCAN single point, 6 runs: from 16 s (16 atoms, 896 k-points) to 1.7 min (48 atoms, 56 k-points, cell with vacuum) on 16 vCPUs, summing to 5.0 min.", "r²SCAN single point, 3 runs (8 atoms): from 24 s (1,694 k-points) to 63 s (1,792 k-points) on 4 vCPUs (Intel Xeon), summing to 2.4 min.", "Together these used 4.6 vCPU-hours.", "These runs were for 5 cuts of its faces together."]}}